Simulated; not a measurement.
{"formula": "Ti6CuSe2", "space_group": "P-62m", "property": "Bader charges", "method": {"name": "r²SCAN, with Bader's analysis of the density", "program": "our DFT code", "known_error": "In our tests on over 100 crystals, our DFT code's and VASP's mean charges of an element differed by 0.01 e in the median, and by about 0.3 e at most, in perchlorates, where our DFT code's match a calculation with all the electrons."}, "notes": ["Sites are numbered by element in the order of the structure's list, and are given only where an element's atoms differ by 0.05 e or more.", "A Bader charge is not an oxidation state: in a salt it's usually smaller, and in an alloy it also counts how the atoms share the space.", "Our own script averages the atoms' charges, and gives any maximum of the density on a bond between two like atoms of a non-metal or metalloid to those atoms.", "Electrons between the atoms, as in an electride, count as an atom's unless the density has a maximum there."], "structure": {"cell": {"a": 6.839, "c": 3.498}, "sites": [["Ti", "3f", 0.4127, 0, 0], ["Ti", "3g", 0.7508, 0, 0.5], ["Cu", "1a", 0, 0, 0], ["Se", "2d", "1/3", "2/3", 0.5]], "relaxed_in": "r²SCAN", "starting_structure": "a calculated one from the Open Quantum Materials Database"}, "values": {"mean_charges_e": {"Ti": 0.93, "Cu": -2.07, "Se": -1.75}, "charges_of_unlike_sites_e": {"Ti1": 0.88, "Ti2": 0.97}, "mean_basin_volumes_Å3": {"Ti": 12.6, "Cu": 19.9, "Se": 23.1}}, "ground_state": {"method": "r²SCAN", "program": "our DFT code", "energy_above_hull_meV_per_atom": 26, "magnetic_order": "none"}, "run_times": {"this_property": ["Our DFT code, r²SCAN single point with Bader charges (9 atoms, 896 k-points): 45 s on 4 vCPUs (AMD EPYC)."]}}